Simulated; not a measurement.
{"title": "Diffusion of Zn through NbB₂, by Nb vacancies", "series": ["Guests in NbB₂, on the Nb site", "Zn in conducting borides, oxides and phosphides, on a metal's site"], "method": "Plane-wave PAW DFT in our DFT code, in a neutral periodic cell of the ideal crystal, of fixed size, at 0 K, with no zero-point energy or spin–orbit coupling. The learned potential PET-OMat-S 1.0 proposed starting structures, and gives none of the values. r²SCAN relaxed them with quicker settings: a 2×2×2 k-mesh, a smearing of 0.2 eV, coarser grids, larger cores for a host's late metals, and plane waves that fade out around 390 eV. r²SCAN's energies are single points at those structures, on a 6×6×5 mesh (interpolated from a coarser one) with that cutoff at 390 eV and a search for lower electronic and magnetic states, and are extrapolated from a smearing of 0.1 eV to none. PBEsol, RPBE and optB86b-vdW gave single points on the coarse mesh, with spin only where r²SCAN has moments and with those structures stretched to each one's own lattice, and take r²SCAN's correction for the mesh.", "search": "The potential found 20 forms and tried 133 paths between them. r²SCAN then made 26 relaxations, screened the saddles that could matter by single points, and made 16 climbing-image elastic bands, from bent starts. No saddle's vibrations were calculated. The search allows one vacancy, within 5.6 Å of the guest, and at most one host atom on a wrong site, so it leaves out clusters of vacancies. This is diffusion through the perfect lattice, while in a real film grain boundaries are often much faster.", "definitions": "The migration barrier is the highest saddle of the lowest path found on which the guest can travel without end, over the defect's lowest form. The pair has to travel as a whole, so the vacancy must also get round the guest, or leave it and come back. A binding energy is positive where the two attract. The activation energies are the highest saddle over the lone guest on its site, with and without the cost of making the vacancy, and hold at low temperature while few guests are paired. But where a vacancy costs less than the binding energy, most guests on these sites are paired in equilibrium, so the one with equilibrium vacancies counts from the pair, and equals the migration barrier. Clusters aren't allowed for. A guest that prefers another sort of site has to pay that difference too. A removed host atom joins its own pure element (body-centred cubic Nb; α-rhombohedral B), so energies for different sites aren't for one equilibrium. A relaxation volume is by how much the defect would swell the crystal at a fixed shape (which the bulk modulus also assumes), and directions are on the conventional cell's three axes.", "known_errors": "Against measurements, the main method's activation energies with equilibrium vacancies, taken at a pure element's chemical potential or midway between the two and not at these records' narrower limits, were 51% off on average (2.25 eV, and at worst 101% too high, for Mo in MoSi₂) for 10 cases in TiC, ZrC, NbC, NiAl, MoSi₂, TiSi₂, CoSi₂ and TiN, and 9 were too high. That misses our mark for the values. The other functionals erred alike. The cell's size and the search's limits explain a part. The rest, which wasn't tested, is probably that real samples are off stoichiometry, and diffuse by clusters of defects or along boundaries. So diffusion in a real film may be many decades faster. The barrier wasn't checked apart from the other terms. In tests, a final mesh 1.6 times as dense moved 9 barriers by 0.01 eV on average (0.4% of their size, and 0.03 eV at most), and 21 vacancies' formation energies by 0.03 eV on average (1.4% of their size, and 0.13 eV at most). Cells of twice the size moved 14 barriers by 0.09 eV on average (3.0% of their size, and 0.39 eV at most), and 12 vacancies' formation energies by 0.07 eV on average (2.3% of their size, and 0.29 eV at most). VASP in our DFT code's place moved 7 barriers by 0.01 eV on average (0.3% of their size, and 0.02 eV at most), and 4 vacancies' formation energies by 0.01 eV on average (0.3% of their size, and 0.02 eV at most). The search can miss a lower path or form. Of 53 routes that a test searched again, twice as hard and with other potentials, 4 ended with a saddle or a resting form over 0.1 eV lower, and 2 with one that much higher, by up to 23% of the barrier. Binding energies are less sure in proportion. The denser mesh moved 7 of them by 0.03 eV on average (9% of their size, and 0.06 eV at most), and the larger cells moved 10 by 0.04 eV (10%, and 0.14 eV at most).", "doubts": ["Some of these results are doubtful; see the notes after them."], "host": {"name": "NbB₂", "structure": "AlB₂ type", "space_group": "P6/mmm (191)", "r²SCAN lattice constants, Å": [3.102, 3.102, 3.324], "r²SCAN bulk modulus, GPa": 297, "supercell": "192 sites, at least 12.41 Å from their images", "formation energy, eV per atom": {"r²SCAN": -0.75, "PBEsol": -0.79, "RPBE": -0.71, "optB86b-vdW": -0.74}, "r²SCAN mean Bader charges, e": {"Nb": 1.42, "B": -0.71}}, "values": {"migration barrier, eV": {"r²SCAN": 5.25, "PBEsol": 5.54, "RPBE": 5.14, "optB86b-vdW": 5.2}, "vacancy's formation energy, eV": {"against pure Nb": {"r²SCAN": 1.35, "PBEsol": 1.87, "RPBE": 1.36, "optB86b-vdW": 1.57}}, "binding energy of the lowest pair, eV": {"r²SCAN": 0.08, "PBEsol": 0.05, "RPBE": 0.05, "optB86b-vdW": 0.05}, "activation energy at a fixed concentration of vacancies, eV": {"r²SCAN": 5.17, "PBEsol": 5.49, "RPBE": 5.1, "optB86b-vdW": 5.16}, "r²SCAN binding energy of a pair 5.37 Å apart, eV": 0.05, "the path's highest hop that moves the guest": {"in which": "the guest moves 1.6 Å", "its top over the lowest pair, eV": {"r²SCAN": 0.08, "PBEsol": 0.19, "RPBE": 0.15, "optB86b-vdW": 0.12}}, "directions": "That barrier is for travel within the (0 0 1) plane or any equivalent. No way in all three dimensions was established. A vacancy that goes further than 5.6 Å from the guest wasn't tried, and might open more directions at that barrier.", "agreement": "r²SCAN, PBEsol, RPBE and optB86b-vdW put the migration barrier from 5.14 to 5.54 eV, a spread of 8% of r²SCAN's value."}, "rates": {"about": "Each is log₁₀ of a rate in s⁻¹, as ν exp(−E/kT) with that functional's energy. ν is 5.4 THz, the frequency in a sine-shaped well of the limiting hop's r²SCAN height, length and mass. That leaves out the entropy and the number of equivalent hops, which can add two or more decades, and an error of 0.1 eV is 0.75 decades at 400 °C.", "one pair's passages over the highest saddle": {"100 °C": {"r²SCAN": -58.2, "PBEsol": -62.0, "RPBE": -56.7, "optB86b-vdW": -57.5}, "400 °C": {"r²SCAN": -26.6, "PBEsol": -28.7, "RPBE": -25.8, "optB86b-vdW": -26.2}, "800 °C": {"r²SCAN": -11.9, "PBEsol": -13.3, "RPBE": -11.4, "optB86b-vdW": -11.7}}}, "the lowest form, in r²SCAN": {"form": "The guest lies off the sites, 0.75 Å from the nearest. Empty sites: Nb (0.7 Å from the guest), Nb (2.4 Å from the guest).", "guest's nearest atoms' distances, Å": {"B": [2.1, 2.1, 2.1, 2.1, 2.53, 2.53, 2.54, 2.54]}, "guest's Bader charge, e": 0.76, "guest's Bader volume, Å³": 10.1, "guest's moment, μB": 0.0, "relaxation volume, Å³": -3.6, "atoms around the guest (x y z from it, Å)": "B 1.18 -0.27 -1.72; B 1.18 -0.27 1.72; B -0.37 -1.16 -1.72; B -0.37 -1.16 1.72; B 1.15 1.53 1.66; B 1.15 1.53 -1.66; B -1.91 -0.24 -1.66; B -1.91 -0.24 1.66; Nb 2.72 0.63 0.00; Nb -1.92 -2.04 0.00; B -0.38 2.41 1.64; B -0.38 2.41 -1.64; B -1.90 1.53 -1.64; B -1.90 1.53 1.64; B 2.70 -1.16 -1.63; B 2.70 -1.16 1.63; B -0.35 -2.92 -1.63; B -0.35 -2.92 1.63; Nb -0.39 0.66 3.38; Nb -0.39 0.66 -3.38"}, "the highest saddle, in r²SCAN": {"on a hop in which": "an atom of Nb moves 3.08 Å", "that atom's nearest atoms' distances, Å": {"B": [2.08, 2.08, 2.31, 2.31, 2.51, 2.51, 2.51, 2.51], "Zn": [2.54]}, "guest's nearest atoms' distances, Å": {"B": [2.2, 2.2, 2.34, 2.34, 2.34, 2.34, 2.61, 2.62, 2.62, 2.62], "Nb": [2.54, 2.78, 2.78]}, "guest's Bader charge, e": 0.6, "guest's Bader volume, Å³": 9.5, "guest's moment, μB": 0.06, "relaxation volume, Å³": 1.9, "atoms around the guest (x y z from it, Å)": "B 0.00 1.37 -1.72; B 0.00 1.37 1.72; B 1.53 0.45 -1.71; B 1.53 0.45 1.71; B -1.53 0.45 -1.71; B -1.53 0.45 1.71; Nb 0.00 -2.54 0.00; B 1.48 -1.37 -1.66; B 1.48 -1.37 1.66; B -1.49 -1.37 -1.66; B -1.49 -1.37 1.66; Nb 1.57 2.29 0.00; Nb -1.57 2.29 0.00; B 0.00 -2.21 -2.06; B 0.00 -2.21 2.06; Nb 3.02 -0.49 0.00; Nb -3.02 -0.49 0.00; Nb 0.00 -0.40 -3.45; Nb 0.00 -0.40 3.45"}, "path": {"about": "Energies here are r²SCAN's with the quicker settings, over form A, which is the lowest with the final ones. These hops can be repeated without end, and each round advances the guest by 1.55 Å along [1 0 0] on average.", "forms": {"A": {"energy, eV": 0.0, "form": "The guest lies off the sites, 0.75 Å from the nearest. Empty sites: Nb (0.7 Å from the guest), Nb (2.4 Å from the guest)."}}, "hops": [{"from": "A", "to": "A", "in which": "an atom of Nb moves 3.08 Å", "top, eV": 5.24}, {"from": "A", "to": "A", "in which": "the guest moves 1.6 Å", "top, eV": 0.08}]}, "notes_on_the_results": {"doubts": ["In r²SCAN this ideal crystal would gain by forming vacancies at any chemical potentials, so a real one probably differs from it, and nothing is given for an equilibrium.", "A host atom's hop limits the path, and atoms can take wrong sites well under its top. Cycles with two host atoms on wrong sites weren't tried, so the barrier is an upper bound."]}, "run_times": ["r²SCAN relaxation of the perfect supercell, in our DFT code (192 atoms): 84 s on 16 vCPUs (AMD EPYC).", "r²SCAN single points at the full cutoff, on the fine mesh with a search for lower electronic states, and on the coarse mesh, in our DFT code, 2 runs (191 to 192 atoms): 730 to 821 s each on 16 vCPUs (AMD EPYC).", "single points in PBEsol, RPBE, optB86b-vdW, in our DFT code, 2 runs (191 to 192 atoms): 158 to 238 s each on 8 vCPUs (AMD EPYC).", "relaxations of a reference crystal or molecule in each functional, in our DFT code, 8 runs (1 to 36 atoms): 5 to 49 s each on 8 vCPUs (AMD EPYC).", "a search for forms and paths with the learned potential PET-OMat-S 1.0, which only proposes structures (191 atoms): 6,435 s on 8 vCPUs (AMD EPYC).", "a stretch of the search for the lowest path, which is many r²SCAN relaxations and elastic bands, in our DFT code (191 atoms): 506 s on one H100.", "r²SCAN single points at the full cutoff, on the fine mesh with a search for lower electronic states, and on the coarse mesh, in our DFT code, 5 runs (191 to 192 atoms): 31 to 49 s each on one H100.", "single points in PBEsol, RPBE, optB86b-vdW, in our DFT code, 2 runs (191 to 192 atoms): 11 to 47 s each on one H100.", "a search for single sites' forms with the learned potential PET-OMat-S 1.0, which only proposes structures, 2 runs (191 to 192 atoms): 86 to 722 s each on 4 vCPUs (AMD EPYC).", "r²SCAN relaxations of one site, in our DFT code, 2 runs (191 to 192 atoms): 99 to 166 s each on 8 vCPUs (AMD EPYC, Intel Xeon 6975P-C)."]}